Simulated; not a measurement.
{"formula": "Cd2TeS", "space_group": "P3m1", "property": "orbital make-up of the electronic states", "method": {"name": "r²SCAN+rVV10, with Löwdin's projections of the states", "program": "our DFT code", "known_error": "In our tests on 61 crystals, our DFT code and VASP agreed within 0.05 eV on a centre and 1 point on a share nine times in ten, but another choice of orbitals often changes a share by 10 to 60% of itself, and typically moves a centre by 0.1 eV, or by 0.3 for an early metal's d and 0.7 for a metal's p."}, "notes": ["Our DFT code projects the states on free atoms' orbitals, made orthogonal by Löwdin's method, and our own script averages over energy, so counts and shares are approximate.", "A shell's centre is the mean energy of the middle 80% of its filled states, over all its element's atoms, and its marks are the means around their 10% and 90% points. Its count includes its share of the bonds, so a formally empty shell has one too.", "In our tests against measurement (in arXiv:1505.05245 and arXiv:2007.11150), r²SCAN put the d states of Zn and Cd 1.6 to 3.2 eV too high.", "Energies are from the valence-band top, and states are counted down to −17 eV. A shell may have gaps between its marks, so its centre is a mean and needn't be a level. Weight in a distant band can pull a mark far out, and the centre too.", "The shares of the highest filled and the lowest empty state are means over any states that are degenerate with them. Those within 0.3 eV can differ, since a flatter band nearby can outweigh that state.", "These states are calculated without spin–orbit coupling, which would split Te 5p, and could mix or swap the make-up of the band edges.", "The remaining notes are on the crystal's structure and ground state.", "The ground state's two gaps alone don't show whether spin–orbit coupling has inverted the bands.", "With spin–orbit coupling a gap in r²SCAN+rVV10 is usually too narrow, unless the bands are inverted, so it needn't be nearer the real one than the gap without."], "caution": "Some of these results are doubtful; see the notes after them.", "structure": {"cell": {"a": 4.366, "c": 7.169}, "sites": [["Cd", "1a", 0, 0, 0], ["Cd", "1b", "1/3", "2/3", 0.447], ["Te", "1a", 0, 0, 0.6059], ["S", "1b", "1/3", "2/3", 0.0943]], "relaxed_in": "r²SCAN+rVV10", "starting_structure": "a calculated one from the Materials Project"}, "values": {"filled_shells": {"Cd 4d": {"electrons_per_atom": 10.0, "centre_eV": -8.52, "lower_mark_eV": -8.8, "upper_mark_eV": -8.1}, "Te 5s": {"electrons_per_atom": 1.9, "centre_eV": -10.93, "lower_mark_eV": -11.4, "upper_mark_eV": -7.0}, "Te 5p": {"electrons_per_atom": 5.1, "centre_eV": -2.12, "lower_mark_eV": -4.8, "upper_mark_eV": -0.7}, "S 3p": {"electrons_per_atom": 5.2, "centre_eV": -2.97, "lower_mark_eV": -5.4, "upper_mark_eV": -1.6}}, "shares_within_0.3_eV_of_the_valence_band_top_percent": {"Te 5p": 89, "Cd 4d": 4, "S 3p": 4, "the rest": 3}, "shares_within_0.3_eV_of_the_conduction_band_bottom_percent": {"Te 5p": 7, "Te 5s": 6, "S 3p": 5, "Cd 4d": 1, "the rest": 81}, "shares_of_the_highest_filled_state_percent": {"Te 5p": 89, "S 3p": 5, "Cd 4d": 4, "the rest": 2}, "shares_of_the_lowest_empty_state_percent": {"Te 5s": 8, "Te 5p": 2, "the rest": 90}}, "ground_state": {"method": "r²SCAN+rVV10", "program": "our DFT code", "energy_above_hull_meV_per_atom": 52, "magnetic_order": "none"}, "notes_on_the_results": {"notes": ["At the conduction-band bottom the band is so light that few k-points lie near it, so the shares within 0.3 eV of it may be off by 10 points.", "The rest of the states lies in shells that aren't named, such as most elements' outer s, or in no orbital, as between the atoms. At the conduction-band bottom it is so large that the named shells are a poor description. Most metals' empty p shells aren't projected on, so their neighbours' counts and shares take in part of that weight.", "The remaining notes are on the crystal's structure and ground state.", "Another structure of this formula, one from Alexandria in space group I-42d, lies 33 meV per atom below the crystal.", "In r²SCAN+rVV10, a gap as narrow as this crystal's is often half the real one, or less."]}, "run_times": {"this_property": ["Our DFT code, r²SCAN+rVV10 single point with density of states (4 atoms, 256 k-points, 1,800-point k-mesh for the density of states): 37 s on 4 vCPUs (AMD EPYC)."]}}